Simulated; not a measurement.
{"formula": "Sr3TaN3", "space_group": "P6_3/m", "property": "refractive index and optical absorption", "method": {"name": "r²SCAN by independent particles, moved to HSE06's gap, without excitons, local fields, phonons or spin–orbit coupling", "program": "dft", "known_error": "In our tests on 54 crystals with direct gaps over 1.2 eV, it missed the refractive index measured below the gap by 3% on average, while Abbe numbers were about a quarter too high, and absorption near the edge was often only half the measured."}, "notes": ["The onsets share the error of HSE06's gap. In our tests on 150 semiconductors to which it gave 1 to 4 eV, HSE06 missed the measured gap by 0.3 eV on average, and was up to about 1 eV too narrow in ionic ones.", "Coordinates of k are in the reciprocal axes of the conventional cell.", "The remaining notes are on the crystal's structure and ground state.", "The gap in r²SCAN is typically 20 to 30% too narrow, by our tests."], "structure": {"cell": {"a": 7.901, "c": 5.482}, "sites": [["Sr", "6h", 0.357, 0.1147, 0.25], ["Ta", "2c", "1/3", "2/3", 0.25], ["N", "6h", 0.1328, 0.74, 0.25]], "relaxed_in": "r²SCAN", "starting_structure": "a calculated one from the Alexandria database"}, "values": {"refractive_index_at_long_wavelengths": 2.65, "electronic_permittivity": 7.19, "refractive_index_at_589_nm": 2.37, "refractive_index_at_589_nm_by_polarisation": {"across c": 2.77, "along c": 1.58}, "birefringence_at_long_wavelengths": 0.879, "birefringence_at_589_nm": 1.188, "abbe_number": null, "onset_of_direct_absorption_at_1_per_μm_eV": 1.52, "onset_above_band_gap_eV": 0.05, "onset_of_direct_absorption_at_10_per_μm_eV": 1.59, "direct_absorption_at_589_nm_per_μm": 20, "efficiency_of_an_ideal_solar_cell_0.5_μm_thick_by_direct_absorption_percent": 30.4}, "ground_state": {"method": "r²SCAN", "program": "dft", "energy_above_hull_meV_per_atom": 92, "magnetic_order": "none"}, "notes_on_the_results": {"notes": ["Every transition is moved up by 0.28 eV, which makes the least direct gap 1.52 eV, as in HSE06. The band gap in HSE06 is 1.47 eV, and without phonons nothing is absorbed between the two.", "The transition across r²SCAN's least direct gap, at a point near k = (0, 0, 0.47), is forbidden or nearly so: its Kane energy 2|p|²/m is under 0.01 eV. The first transition at that point whose mean Kane energy is 1 eV or more lies 0.05 eV higher. But absorption is strong just above that gap, so the transition across the least direct gap doesn't describe the edge.", "Some polarisation reaches 1 per μm at 1.52 eV, and at 2.02 eV all of them do, a spread of 0.50 eV. By axis, it is first reached at 2.02 eV across c and 1.52 eV along c.", "Up to 9 eV, the mean ε₂, smoothed by 0.1 eV, has peaks of 11 at 1.7 eV, 3.6 at 3.3 eV, 6.0 at 4.9 eV and 4.3 at 7.6 eV.", "Light of 589 nm lies above the direct gap, so the index there is the real part of a complex one, which we haven't tested and which can change fast with the wavelength. The mean index doesn't rise from 656 nm to 486, where it is 2.54 and 2.27, so it has no Abbe number.", "The mean indices, the absorption, its onsets and the efficiency are from n and k averaged over the three principal polarisations, whose permittivities are the eigenvalues of the complex tensor. The electronic permittivity is the mean of those eigenvalues in the static limit, and so needn't be the mean index squared. At 589 nm the three polarisations have indices of 1.58, 2.77 and 2.77, and coefficients 4πk/λ of 53, 3.0 and 3.0 per μm. Where the polarisations differ much, a real film or powder can be far from their mean, depending on its grains' size and orientation. Strong transitions at lower photon energies push at least one polarisation's ε₁ near or below zero there. Local fields and those transitions' lifetimes would move and weaken that resonance, so the values at this wavelength are only rough.", "Sunlight (AM1.5G) offers 30.1 mA/cm² above the band gap of 1.47 eV, of which a film 500 nm thick on a mirror, with no reflection at its front, absorbs 28.2. With only the radiative loss of a perfect absorber with that gap, a film's efficiency would be 30.4%."]}, "run_times": {"this_property": ["HSE06 single point with band energies (14 atoms, 80 k-points, bands at 5 k-points): 32 s on 16 vCPUs (AMD EPYC).", "r²SCAN single point with independent-particle optics (14 atoms, 80 k-points, 155 bands, k·p interpolation between the k-points): 63 s on 4 vCPUs (AMD EPYC).", "r²SCAN single point with independent-particle optics (14 atoms, 80 k-points, 1 k-point for the optics, 61 empty bands): 19 s on 4 vCPUs (Intel Xeon).", "Together these used 14 vCPU-minutes."]}}